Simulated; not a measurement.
{"formula": "La3AlO6", "space_group": "Cmc2_1", "property": "point defect", "of": {"defect": "La on Al's site"}, "method": {"name": "r²SCAN supercell at one k-point, searched from several starting structures in PBEsol, corrected for its size, and set against HSE06's band edges", "program": "VASP 6.6.1, with our DFT code for the band edges and the permittivity, and pydefect 0.10.1 for the correction", "known_error": "This sort of defect wasn't checked systematically, but donors' levels deeper than 0.1 eV were 0.4 eV from measured ones on average, and anion vacancies' 0.6 eV; formation energies were 0.5 eV off for Schottky and Frenkel pairs, nearly all in halides, and a like calculation of neutral oxygen vacancies was 0.8 eV off."}, "notes": ["Charges from +2 to −2 were calculated, in a supercell of 80 atoms whose images lie 10.9 Å apart. There, at one mean-value k-point, away from Γ, VASP relaxed 18 defect structures with PBEsol, and then, with r²SCAN, the best at each charge that the defect held. A relaxation stops, often at its first step in the second functional, once it is predicted to gain under 4 meV more in the first or 8 meV in the second, and that gain is counted. One that runs out of steps may have up to 50 meV left. The size correction (after Kumagai and Oba) uses a static permittivity of 16.1 to 18.8 by axis.", "The remaining notes are on the crystal's structure and ground state.", "The gap in r²SCAN is typically 20 to 30% too narrow, by our tests."], "caution": "Some of these results are doubtful; see the notes after them.", "values": {"stable_charges": null, "transition_levels": null, "formation_energy_with_fermi_level_at_valence_band_top_eV": null, "formation_energy_with_fermi_level_in_mid_gap_eV": null}, "structure": {"cell": {"a": 9.367, "b": 11.782, "c": 5.637}, "sites": [["La", "4a", 0, 0.1062, 0], ["La", "8b", 0.1929, 0.3924, 0.0357], ["Al", "4a", 0, 0.307, 0.5763], ["O", "4a", 0, 0.2875, 0.2642], ["O", "4a", 0, 0.4487, 0.6876], ["O", "8b", 0.147, 0.2418, 0.726], ["O", "8b", 0.159, 0.0107, 0.2715]], "relaxed_in": "r²SCAN", "starting_structure": "a calculated one from the Materials Project"}, "ground_state": {"method": "r²SCAN", "program": "our DFT code", "energy_above_hull_meV_per_atom": 23, "magnetic_order": "none"}, "notes_on_the_results": {"notes": ["The band edges are HSE06's, by our DFT code, 5.8 eV apart. Aligned by the mean electrostatic potential, HSE06's valence-band top lies 0.68 eV below r²SCAN's, and its conduction-band bottom 0.38 eV above r²SCAN's, whose gap is 4.73 eV with the supercell's settings. Unless it is said below, a deep level stays put while those edges move, so its depth changes by that edge's shift.", "The defect's levels aren't settled, since not every starting structure settled in the search for a distortion that traps a hole there.", "What follows is what came out all the same, and none of it is settled. As the Fermi level rises through the gap, the defect's charge goes from +2 to 0, then −1, then −2. (+2/0) lies 1.16 eV above the valence-band top and 4.63 eV below the conduction-band bottom. It takes more than one electron at once (negative U), and there the charge +1 lies 0.17 eV higher. (0/−1) lies 5.08 eV above the valence-band top and 0.72 eV below the conduction-band bottom. (−1/−2) lies 5.28 eV above the valence-band top and 0.52 eV below the conduction-band bottom.", "At a charge of 0, it has 4 O at 2.21 to 2.25 Å, where Al had 4 O at 1.78 Å, and lies 0.3 Å off the site, and one O atom has moved 0.7 Å away from the defect's site. At a charge of −1, with one unpaired electron and 71% of the atoms' spin on three La, it has 4 O at 2.23 to 2.32 Å, where Al had 4 O at 1.78 Å, and lies 0.3 Å off the site, and one O atom has moved 0.7 Å away from the defect's site. At a charge of +2, it has 4 O at 2.20 to 2.38 Å, where Al had 4 O at 1.78 Å, and lies 0.5 Å off the site, and one O atom has moved 0.9 Å away from the defect's site, and two O have formed a bond of 1.51 Å. At a charge of −2, with two unpaired electrons and 73% of the atoms' spin on five La, it has 4 O at 2.24 to 2.35 Å, where Al had 4 O at 1.78 Å, and lies 0.3 Å off the site, and one O atom has moved 0.7 Å away from the defect's site.", "Formation energy, not settled: 1.57 eV with the Fermi level in mid-gap (−0.76 eV at the valence-band top and 0.33 eV at the conduction-band bottom), under the conditions of growth that favour the defect most, with chemical potentials, counted from the elements at 0 K, of −0.76 eV for La and −0.43 eV for Al, in equilibrium with solid La₂O₃ from the Materials Project and solid LaAlO₃ from the Materials Project. Where the energy is below zero, the defect would form until it had moved the Fermi level. These energies put the crystal 23 meV per atom above its competing phases of other formulas, which is within the functional's error, so it is taken as level with them, which narrows the chemical potentials' range or fixes them.", "At a charge of +2 the defect can capture an electron from the conduction-band bottom, which frees 4.46 eV. Its luminescence isn't settled, since its levels aren't, so these numbers are only for information. The atoms then move, by 5.3 amu^½ Å in mass-weighted distance, and give 3.24 eV to phonons, so the emission peaks at 1.22 eV. Of that relaxation, 0.31 eV is the correction for the cell's size, mostly for the ions' polarisation beyond it. The motion and its forces are only those within the cell. By the forces that set off that motion, the phonons' mean energy is 75 meV, and so the Huang–Rhys factor is 43. That makes the band 1.16 eV wide at half its height in the cold, and 1.23 eV at 300 K. The two states' parabolas cross 0.12 eV up, which is the classical barrier to capture without light. Any error in HSE06's gap passes into these energies. This capture is at the level (+2/+1), 1.33 eV above the valence-band top and 4.46 eV below the conduction-band bottom. That isn't among the levels above, since the state at a charge of +1 misses being stable by 0.17 eV where it comes nearest. In that state, with one unpaired electron and 68% of the atoms' spin on two O, it has 4 O at 2.18 to 2.23 Å, where Al had 4 O at 1.78 Å, and lies 0.4 Å off the site.", "Where La has a partly filled d or f shell, its levels are less sure, since r²SCAN misplaces such a shell. Much of the conduction-band bottom lies on La, whose 4f levels r²SCAN misplaces, so the defect's levels are less sure than usual. Not every starting structure settled in the search for a distortion that traps a hole at a charge of 0, so a lower state at a charge of +1 may have been missed.", "Each charge's spin was chosen at a k-point that splits degenerate levels, and in PBEsol unless another came close there, so a higher one may be the true one. An electron that might trap itself beside it wasn't sought. This La has its usual valence at a charge of 0, so at −2 the last electrons may be trapped on the host's atoms beside it. This La has no valence electron left to give once the defect's charge is 0, so at +2 the further holes are on the host's atoms. Only the nearest neighbours are listed, so longer bonds may be left out."]}, "run_times": {"this_property": ["Our DFT code, r²SCAN single point (20 atoms, 32 k-points): 15 s on 4 vCPUs (AMD EPYC).", "Our DFT code, HSE06 single point (20 atoms, 16 k-points): 80 s on 16 vCPUs (AMD EPYC).", "Our DFT code, r²SCAN single point with band energies (20 atoms, 54 k-points, bands at 4 k-points): 22 s on 4 vCPUs (AMD EPYC).", "Our DFT code, r²SCAN DFPT Γ-point phonons, permittivity and Born charges with their ground state (20 atoms, 32 k-points, further k-points of its own for the field's response): 48 s on 16 vCPUs (AMD EPYC).", "pydefect, finite-size charge corrections, 26 runs: 2 to 3 s each on 4 vCPUs (AMD EPYC), summing to 67 s.", "Its runs, timed or not, include those on the perfect crystal, and any on an element, but not those behind its hull of competing phases."]}}